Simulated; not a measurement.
{"formula": "CoAsP", "space_group": "P2_1", "property": "band gap under pressure", "method": {"name": "r²SCAN, from cells of slightly less and more volume with the shape and atoms relaxed, at 0 K", "program": "dft", "known_error": "In our tests of r²SCAN on nine mostly stiff crystals without moments, the gap's dE/d ln V was on average 1.0 eV from the measured one and its dE/dP 7 meV per GPa, though a soft crystal's error per GPa can be many times that."}, "notes": ["The remaining notes are on the crystal's structure and ground state.", "r²SCAN puts the magnetic metals Cr, Fe and Co too low in energy beside many of their compounds, so one that has been made can seem unstable, most of all where that element is among its competing phases."], "caution": "Some of these results are doubtful; see the notes after them.", "structure": {"cell": {"a": 5.711, "b": 5.685, "c": 5.768, "beta": 115.26}, "sites": [["Co", "2a", 0.2199, 0, 0.4739], ["Co", "2a", 0.2375, 0.5028, 0.9556], ["As", "2a", 0.1601, 0.8756, 0.0712], ["As", "2a", 0.342, 0.3761, 0.3869], ["P", "2a", 0.1568, 0.6385, 0.5752], ["P", "2a", 0.3467, 0.1347, 0.8811]], "relaxed_in": "r²SCAN", "starting_structure": "a calculated one from the Alexandria database"}, "values": {"gap_slope_with_pressure_meV_per_GPa": -1.5, "gap_slope_with_log_volume_eV": 0.24, "least_direct_gap_slope_with_log_volume_eV": 0.24, "hydrostatic_bulk_modulus_GPa": 156}, "ground_state": {"method": "r²SCAN", "program": "dft", "energy_above_hull_meV_per_atom": 30, "band_gap_eV": 0.38, "magnetic_order": "none"}, "notes_on_the_results": {"notes": ["With 1% less and more volume (steps of 0.01 in ln V), and the shape and atoms relaxed, the pressure changes by +1.59 and −1.52 GPa, which is a bulk modulus of 156 GPa. Each 1% of volume changes a by 0.32%, b by 0.31% and c by 0.30%, and the angles too.", "The r²SCAN gap changes by −3 meV when squeezed and by +2 meV when stretched, so dE/d ln V is 0.24 eV and dE/dP is −1.5 meV per GPa.", "The gap stays direct, so the least direct gap has nearly the same slope.", "A slope of under 1 eV in the volume is within the method's error, so even its sign is unsure.", "The remaining notes are on the crystal's structure and ground state.", "The crystal lies 30 meV per atom above another structure of this formula, one from Alexandria in space group P2_1/c.", "In r²SCAN, a gap as narrow as this crystal's is often half the real one, or less."]}, "run_times": {"this_property": ["r²SCAN relaxation in a fixed cell, 7 runs (12 atoms, 252 k-points): from 10 s (1 step) to 34 s (5 steps) on 16 vCPUs (AMD EPYC), summing to 2.5 min.", "r²SCAN single point with band energies, 3 runs (12 atoms, 150 k-points, bands at 97 k-points): 11 to 14 s each on 16 vCPUs (AMD EPYC), summing to 37 s.", "Together these used 50 vCPU-minutes."]}}